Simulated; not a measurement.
{"formula": "Ba2ZrSe2S2", "space_group": "I4/mmm", "property": "lattice thermal conductivity", "of": {"temperature_K": 600}, "method": {"name": "the phonons' Boltzmann equation with three-phonon, four-phonon and isotope scattering, and wave-like tunnelling between branches, on forces from r²SCAN+rVV10", "program": "The DFT code, phono3py 4.13 and FourPhonon 1.3, with our own scripts for the force constants", "known_error": "In our tests near 300 K, some in PBEsol, crystals that were too anharmonic for this method or had imaginary modes came out at 0.3 to 4 times the measured value."}, "notes": ["The crystal is taken as perfectly ordered, and any mixing of its elements on one kind of site, as in a solid solution, would usually lower the conductivity, and greatly if their masses differ widely.", "Wavevectors q are in the reciprocal axes of the conventional cell."], "caution": "Some of these results are doubtful; see the notes after them.", "values": {"conductivity_W_per_m_K": null}, "structure": {"cell": {"a": 4.973, "c": 16.377}, "sites": [["Ba", "4e", 0, 0, 0.3614], ["Zr", "2a", 0, 0, 0], ["Se", "4e", 0, 0, 0.1654], ["S", "4c", 0, 0.5, 0]], "relaxed_in": "r²SCAN+rVV10", "starting_structure": "a calculated one, made by putting other elements into a structure from the Materials Project or the Crystallography Open Database and relaxing it with the learned potential PET-OMat"}, "ground_state": {"method": "r²SCAN+rVV10", "program": "dft", "energy_above_hull_meV_per_atom": 0, "magnetic_order": "none"}, "notes_on_the_results": {"notes": ["The conductivity isn't settled, since at 600 K the calculated widths of its phonons are on average 10.8% of their frequencies, and we trust this perturbation theory only up to 8%. Without four-phonon scattering, whose calculated rates are unsure once they are so high, the mean width would be 6.0%. The fitted force constants give no imaginary phonon.", "The solution itself came to 1.14 W/(m K), as a mean over directions. That and the figures below may be far off, and count as no values. In our tests, crystals that were too anharmonic mostly came out at 0.4 to 0.9 times their measured conductivities, but CuI at 4 times. The force constants were fitted to the forces in 98 randomly displaced supercells, with Born charges found by perturbation theory with r²SCAN.", "By direction, the solution came to 1.35 W/(m K) in the plane of a and b, and 0.72 along c.", "The heat capacity is 1.41 MJ/(m³ K). In displacements as large as classical thermal motion's, the cubic forces are 25% of the harmonic ones. The strongest bonds set that figure, which says little of a loosely held atom. Over all the modes, most of which carry little heat, the phonons' widths are on average 10.8% of their frequencies, and would be 6.0% without four-phonon scattering. Four-phonon collisions make 27% of the scattering of those that carry the heat.", "Half of the heat is carried by phonons below 85 cm⁻¹, and nine tenths below 204, in a spectrum that reaches 452 and whose widest gap runs from 247 to 340. Half is carried by free paths of over 2.9 nm, in modes that hold 3.8% of the heat capacity. Half is carried by phonons that are faster than 2.9 km/s, and half by those that live longer than 0.76 ps. These medians follow whichever modes still carry the heat, so more scattering can raise them.", "By frequency, in steps of 25 cm⁻¹ from zero, the shares of the heat are 16, 26, 7, 6, 8, 12, 9, 2, 7 and 3%, with 4% above 250. By branch, counted from the lowest at each wavevector, the first 6 carry 16, 16, 14, 1, 1 and 0%, and the other 15 together 52%.", "These are the 8 modes with the largest shares of the heat on this mesh of 1,690 wavevectors, each with its number of equivalent wavevectors, its frequency, speed and lifetime, and their joint share: branch 3 at q = (1/13, 0, 1/5), ×8, 28 cm⁻¹, 4.0 km/s, 9.5 ps, 2.7%; branch 1 at q = (1/13, 0, 0), ×4, 11 cm⁻¹, 2.0 km/s, 56 ps, 2.6%; branch 3 at q = (1/13, 0, 0), ×4, 25 cm⁻¹, 4.3 km/s, 8.2 ps, 1.7%; branch 2 at q = (0, 0, 1/5), ×2, 8 cm⁻¹, 2.0 km/s, 100 ps, 1.6%; branch 1 at q = (0, 0, 1/5), ×2, 8 cm⁻¹, 2.0 km/s, 100 ps, 1.6%; branch 3 at q = (1/13, 0, 2/5), ×8, 40 cm⁻¹, 3.8 km/s, 7.7 ps, 1.5%; branch 3 at q = (1/13, 1/13, 1/5), ×8, 34 cm⁻¹, 3.6 km/s, 6.1 ps, 1.2%; branch 3 at q = (0, 0, 1/5), ×2, 19 cm⁻¹, 4.5 km/s, 13 ps, 1.0%. The modes nearest Γ also stand for the longer waves that the mesh misses, so their shares, and those of the lowest frequencies, depend on the mesh. The four-phonon rates are sampled at random, so the lifetime and share of a mode that is scattered mostly that way can be far off.", "It would be 39% higher without four-phonon scattering, the same with one isotope of each element, and 1% lower by relaxation times, which treat every collision as resisting the flow. Tunnelling between modes gives 24% of it, or 0.27 W/(m K), which is left out of the shares of the heat above. Our own correction for the longest sound waves, which phono3py's mesh samples poorly, gives 5% of the conductivity. In grains of 100 nm, whose walls scatter every phonon, it is 1.04 W/(m K), or 91% as much. That includes 0.27 W/(m K) of tunnelling, which was calculated again with the walls' scattering added to the modes' widths. Of the heat in those grains, tunnelling aside, half is carried below 100 cm⁻¹ and nine tenths below 212, and the lowest three branches carry 40%. With tunnelling, the conductivity within such a grain is 1.26 W/(m K) along a, 1.26 along b and 0.60 along c. Tunnelling isn't calculated again for the mean values without four-phonon scattering and with one isotope of each element, but is held at 0.27 W/(m K).", "By the fitted force constants, the lowest optical mode at Γ is 60 cm⁻¹, moving the atoms mostly perpendicular to c, with 95% of its kinetic energy on Ba; and the lowest mode of the waves that double the cell, at the zone-boundary point q = (0, 0, 1), is 28 cm⁻¹, moving the atoms mostly perpendicular to c, with 50% of its kinetic energy on Ba, 18% on Se, 18% on Zr and 15% on S. Under 40 cm⁻¹ the fit can be off by tens of cm⁻¹, and can hide a weak instability. A mode can be low because its atoms are heavy, so these shares needn't show which atom is held most loosely.", "At 600 K its phonons are strongly damped. Heat then also shifts their frequencies, which is left out, and can change the value by a third or more.", "A separate calculation of its harmonic spectrum, by frozen waves, found no imaginary mode at its own wavevectors.", "The remaining notes are on the crystal's structure and ground state.", "At its size, the gap in r²SCAN+rVV10 is typically 20 to 40% too narrow, by our tests, and can be under half the real one."]}, "run_times": {"this_property": ["Drawing of randomly displaced supercells: 1 s on 4 vCPUs (Intel Xeon).", "r²SCAN+rVV10 single point, 86 runs: from 6 s (28 atoms, 2×2×2 k-mesh) to 17 s (35 atoms, 12 k-points) on 16 vCPUs (AMD EPYC), summing to 16 min.", "r²SCAN+rVV10 single point, 16 runs (21 atoms, 12 k-points): 16 to 23 s each on 4 vCPUs (AMD EPYC), summing to 5.1 min.", "r²SCAN DFPT permittivity and Born charges with their ground state (7 atoms, 243 k-points, further k-points of its own for the field's response): 50 s on 16 vCPUs (AMD EPYC).", "phono3py and FourPhonon, phonon Boltzmann transport with three-phonon scattering and randomly sampled four-phonon processes, after a fit of force constants to given forces (7 atoms, 1,690 three-phonon q-points): 3.2 min on 16 vCPUs (AMD EPYC).", "Together these used 5.6 vCPU-hours."]}}